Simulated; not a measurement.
{"film": "amorphous In–Ga–Zn oxide (In:Ga:Zn = 1:3:2)", "defect": "one H in an oxygen vacancy", "method": "Plane-wave PAW DFT in VASP 6.6.1, with the potentials In_d, Ga_d_GW, Zn, O and H, at 450 eV, in a periodic amorphous cell of about 72 metal atoms, made self-consistent at the one k-point (¼, ¼, ¼). Each run begins with a rough one in PBEsol, which in a charged cell gives a BRMIX warning, as it starts from neutral atoms. Every run is a single point at a structure that r²SCAN relaxed in our DFT code, in a cell that a learned potential had quenched. A defect's structure is a minimum from a search about one site. It needn't be the lowest there, nor its charge the stable one. The cell has one defect for about 100 O, and a uniform background cancels any charge. Its O are matched to the perfect film's by the least movement, which also names any vacant site, and a distance from the defect is from the nearest of that site and its H. r²SCAN and LAK are meta-GGAs, and HSE06 is a screened hybrid. A quadrupole coupling, as NMR sees it, is C_Q = eQV_zz/h, where V_zz is the largest principal value in size of the electric field gradient at the nucleus, with the atoms at rest and no spin. η is that tensor's asymmetry, from 0 to 1, and near 1 the sign of C_Q means little. Q is 2.85783 for ²H, −25.58 for ¹⁷O, 772 for ¹¹⁵In, 107 for ⁷¹Ga and 122 for ⁶⁷Zn, in mb (Pyykkö, Mol. Phys. 116, 1328, 2018), the last good to 8%. The cores are frozen, so their polarisation is left out. The atoms described are any H, any hydroxyl's O, the nearest metal to any H on metal and, where electrons are trapped, the nearby metal or pair of metals whose spheres gain most s electrons in r²SCAN. Beside an H, those must also match the metals that hold the electrons in our DFT code. If that leaves no O or no metal, the most changed one is added, which is that within 4 Å whose 1s level the defect moves most, up or down. In, Ga and Zn count as bonded to O within 2.65, 2.35 and 2.5 Å, and to H within 2.45, 2.2 and 2.25, and H to O within 1.3.", "film's_making": "The film is modelled by 8 cubic, periodic and stoichiometric cells of 168 atoms, with no surface and no hydrogen of their own. A learned potential cooled each from a melt, at 10 K/ps from 1,900 to 700 K, at no pressure. r²SCAN relaxed the cells to zero pressure, though a cube keeps a shear stress of about 1 GPa, and aged them: it put a vacancy (neutral, and +2) or a proton at each O, or a hydride beside each metal atom, relaxed, undid that and relaxed again, and kept any form that was over 0.04 eV lower with no O–O or metal–metal bond. A wider search can still find lower ones. A sputtered or ALD film isn't made so, and its structure may differ.", "known_errors": "Against PySCF's r²SCAN with all electrons in 11 small molecules, the gradients at In, Ga and Zn were on average 10 to 12% too small with the usual potentials, and 2 to 4% with semicore ones, which free the next s and p shells. With either they were about 4% too small at O, and 3% too large at H. In four cells of amorphous InGaZnO₄, semicore potentials raised In's by 10%, Ga's by 9% and Zn's by 4%. No value here is corrected for that. In five defects' cells with the usual potentials, a cutoff of 600 eV or four k-points moved an element's in r²SCAN by under 1% on average. No larger cell was tried, and no second code has repeated a film.", "lab_check": "Against seven measured couplings of Zn, Ga and O in crystalline oxides and hydroxides, r²SCAN's median miss was 20%, which misses our bar of 15%, LAK's 20% and HSE06's 18%. r²SCAN's were 20 to 26% too small at three Ga, 43% at the one Zn, and up to 17% too large at three O. With semicore potentials, which we tried afterwards, its median miss was 18%. We found none at In or H, or in a film.", "series": "Quadrupole couplings: single H atoms in oxygen vacancies in amorphous In–Ga–Zn oxide (In:Ga:Zn = 1:3:2)", "cell": {"name": "cell 5, site 78", "atoms_with_no_defect": "In12 Ga36 Zn24 O96", "side_Å": 12.89, "film's_density_g/cm³": 5.48}, "charge": "−1", "hydrogen_is": "H on metal", "metals_about_the_vacant_site_in_the_perfect_film": "InGaZn2", "atoms_within_4_Å_of_the_defect_or_described_below,_by_their_numbers_in_this_cell,_xyz_in_Å": "the vacant site: -0.49 -0.11 1.61; H 167: 0.00 0.00 0.00; Zn 61: -1.37 -0.91 0.85; Ga 28: -1.27 1.18 2.22; In 2: 1.59 0.75 0.71; Zn 69: 0.80 -1.60 2.83; Ga 35: 0.81 -2.03 -0.90; O 166: -0.49 -2.48 1.66; O 144: -1.00 -1.91 -1.00; O 96: 0.05 2.25 1.19; O 155: 2.15 -1.24 0.09; O 145: 1.89 0.03 2.73; O 107: 2.21 1.29 -1.33; O 88: -0.52 1.79 3.96; O 136: -3.40 -1.25 1.11; O 147: -0.09 -1.17 4.65; O 142: 1.39 -1.35 -2.60; O 157: -2.46 2.47 1.23; O 135: -0.37 2.77 -1.74; Ga 23: -1.19 3.20 -0.09; Zn 52: -2.06 -1.47 4.43; Ga 45: 2.66 -0.03 -2.51; O 148: -3.37 -0.08 3.90; Ga 40: 0.11 0.62 5.24; Ga 31: 1.25 2.51 -2.62; Zn 48: -1.98 -3.68 2.01; O 137: 2.78 2.53 0.98; O 82: 2.06 -3.10 2.08", "about_this_form": ["In r²SCAN this form's highest filled level lies over the conduction edge or within 0.3 eV of it, so in a larger cell the band may take its electrons.", "Its H is bonded as at charge +1, and metals nearby trap the two further electrons. Except in Ga-rich films with no In, such forms nearly always lie over their site's form at +1 in HSE06, even with the Fermi level at the conduction edge."], "nuclei": [{"nucleus": "²H of atom 167", "is": "an H on metal", "neighbours_(and_how_many_O_each_metal_has)": "Zn at 1.86 Å (3 O), In at 1.89 Å (5 O); nearest O at 2.38 and 2.48 Å", "C_Q_MHz": {"r²SCAN": 0.042, "LAK": 0.044, "HSE06": 0.043}, "η": {"r²SCAN": 0.15, "LAK": 0.15, "HSE06": 0.14}}, {"nucleus": "¹⁷O of atom 157", "is": "the most changed O within 4 Å", "neighbours_(and_how_many_O_each_metal_has)": "Ga at 1.98 Å (5 O), Zn at 1.98 Å (4 O), Ga at 2.02 Å (3 O), Zn at 2.05 Å (4 O)", "from_the_defect_Å": 3.27, "in_the_perfect_film": "Ga at 1.87 Å (4 O), Zn at 2.03 Å (4 O), Ga at 2.08 Å (5 O), Zn at 2.11 Å (4 O)", "moved_from_there_Å": 0.09, "in_the_perfect_film_in_r²SCAN": {"C_Q_MHz": -2.74, "η": 0.84}, "C_Q_MHz": {"r²SCAN": -2.04, "LAK": -2.1, "HSE06": -2.07}, "η": {"r²SCAN": 0.43, "LAK": 0.33, "HSE06": 0.51}}, {"nucleus": "⁶⁷Zn of atom 61", "is": "the nearest metal to an H on metal", "neighbours": "O at 1.98, 2.07 and 2.14 Å; H at 1.86 Å; nearest metal Ga at 2.50 Å", "from_the_defect_Å": 1.41, "in_the_perfect_film": "O at 1.93, 1.94, 1.94 and 1.94 Å; nearest metal Zn at 2.92 Å", "moved_from_there_Å": 0.56, "in_the_perfect_film_in_r²SCAN": {"C_Q_MHz": 11.7, "η": 0.59}, "C_Q_MHz": {"r²SCAN": 11.2, "LAK": 11.7, "HSE06": 11.5}, "η": {"r²SCAN": 0.92, "LAK": 0.96, "HSE06": 1.0}}, {"nucleus": "⁷¹Ga of atom 28", "is": "a metal with a share of the trapped electrons", "neighbours": "O at 1.98, 1.99 and 2.02 Å; nearest metal Zn at 2.50 Å", "from_the_defect_Å": 1.62, "in_the_perfect_film": "O at 1.79, 1.86, 1.87 and 1.91 Å; nearest metal Ga at 2.97 Å", "moved_from_there_Å": 0.32, "s_electrons_gained_in_r²SCAN": 0.21, "in_the_perfect_film_in_r²SCAN": {"C_Q_MHz": 22.3, "η": 0.6}, "C_Q_MHz": {"r²SCAN": -27.5, "LAK": -29.1, "HSE06": -28.4}, "η": {"r²SCAN": 0.65, "LAK": 0.61, "HSE06": 0.63}}], "other_atoms_within_4_Å": {"columns": "the atom (and its neighbours), its distance from the defect in Å, C_Q in MHz in the perfect film in r²SCAN, the same here in r²SCAN, LAK and HSE06, and η here in r²SCAN", "rows": ["In 2 (5 O and 1 H, was 6 O) 1.89 214 -159 -158 -165 0.47", "Zn 69 (4 O, was 5 O) 2.32 -18.3 27.8 28.3 27.8 0.78", "Ga 35 (4 O) 2.37 16.5 -25.2 -25.5 -26.3 0.48", "O 166 (Zn4) 2.37 1.87 2.89 -2.77 2.97 0.99", "O 144 (InGaZn) 2.38 5.56 5.77 5.33 6.01 0.49", "O 96 (In2Ga2) 2.46 -0.74 2.51 2.33 2.57 0.51", "O 155 (InGa2) 2.48 5.41 4.74 4.45 4.92 0.84", "O 145 (InGaZn) 2.63 5.22 5.58 5.28 5.73 0.72", "O 107 (In2Ga2) 2.89 1.50 1.66 1.66 1.65 0.33", "O 88 (Ga3) 3.02 6.18 5.87 5.44 6.08 0.23", "O 136 (Ga2Zn) 3.16 4.87 4.47 4.21 4.63 0.60", "O 147 (GaZn3) 3.24 2.79 2.67 2.56 2.74 0.64", "O 142 (Ga3) 3.24 5.54 5.49 5.13 5.67 0.28", "O 135 (Ga3) 3.29 4.56 4.73 4.41 4.91 0.91", "Ga 23 (5 O) 3.42 11.8 9.4 9.5 9.9 0.79", "Zn 52 (4 O) 3.49 18.6 19.7 20.1 20.0 0.44", "Ga 45 (4 O) 3.66 19.6 20.1 20.3 21.0 0.56", "O 148 (Ga2Zn) 3.67 3.76 4.33 4.06 4.50 0.29", "Ga 40 (4 O) 3.74 7.6 -10.8 -10.8 -11.2 0.84", "Ga 31 (5 O) 3.84 12.4 14.2 14.4 14.9 0.48", "Zn 48 (4 O) 3.88 30.1 32.4 33.0 33.0 0.36", "O 137 (In3Zn) 3.88 1.30 1.64 1.46 1.83 0.43", "O 82 (Ga2Zn2) 3.96 -1.63 1.27 1.25 1.28 0.80"]}, "run_times": ["r²SCAN ground state, with core levels and field gradients, in VASP, 2 runs (168 atoms): 504 to 828 s each on 16 vCPUs (AMD EPYC, Intel Xeon).", "LAK ground state, with core levels and field gradients, in VASP (168 atoms): 761 s on 16 vCPUs (Intel Xeon).", "HSE06 ground state, with core levels and field gradients, in VASP (168 atoms): 3,748 s on 16 vCPUs (AMD EPYC)."]}